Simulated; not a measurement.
{"material": "A free film of polar orthorhombic (Pca2₁) ZrO2 with (110) faces, 8 layers of cations thick, at its crystal's own lattice, with 1 × (NH3 taken up) on each face of the cell", "series": ["A free film of polar orthorhombic (Pca2₁) ZrO2 with (110) faces, 8 layers of cations thick, at its crystal's own lattice, with both faces ended alike. What changes is the ending.", "A free film of a compound in the phase polar orthorhombic (Pca2₁) with (110) faces, 8 layers of cations thick, at its crystal's own lattice, with 1 × (NH3 taken up) on each face of the cell. What changes is the compound.", "A free film of ZrO2 with faces that come from the fluorite cube's {110}, 8 layers of cations thick, at its crystal's own lattice, with 1 × (NH3 taken up) on each face of the cell. What changes is the phase and its face.", "A free film of polar orthorhombic (Pca2₁) ZrO2 with (110) faces, 8 layers of cations thick, at its crystal's own lattice, with n × (NH3 taken up) on each face of the cell. What changes is the number n."], "method": "Plane-wave PAW DFT in VASP 6.6.1, with static nuclei and a 600 eV cutoff, on a neutral periodic film of Zr16O32H6N2 with 14 Å of vacuum and a dipole correction. It was cut from the crystal's r²SCAN+rVV10 structure (indexed on a cell of 5.273, 5.062 and 5.085 Å at 90.0°, 90.0° and 90.0°), with a face of 5.085 × 7.310 Å at 90.0°. Energies are on a 2×1 k-mesh that is shifted off Γ. Levels are on a 2×2 one with Γ, which can miss a band's edge, and so are HSE06's energies, as differences from r²SCAN+rVV10's. One-shot HSE06 is HSE06's energy and levels on r²SCAN+rVV10's orbitals, without self-consistency. There is no vibrational energy, substrate or electrode. The learned potential PET-MAD, with an electrostatic term of ours, relaxed 483 arrangements of a face on 1 cut of the crystal, with the inside held, and then 46 whole films. It also relaxed 7 starts made from the forms that like films take at another thickness or strain, in a smaller cell or in a like compound. With steps from PET-MAD, r²SCAN+rVV10 relaxed 3 structures, and this is the lowest that keeps the phase. The others ended +0.03 and +0.04 eV from it. No larger cell was searched, and no other phase unless this film or a like one fell into it. Every atom was free, with no symmetry. The other functionals' values are single points on that structure and on its crystal's. By our own marks, a film keeps its phase if at most a twentieth of its middle layers' bonds break, as few are new, and as vectors they lie within 0.35 Å of the crystal's on average. A bond that moves by over 1.2 Å counts as broken.", "known_errors": ["r²SCAN+rVV10's adsorption energies of water, with no vibrations, against 10 heats measured on oxides' powders: 39% off on average (our mark is 25%), and 10 are too large in size; the changes between them are 59% off (mark 50%), and 26 of 33 go the right way. This missed our marks.", "r²SCAN+rVV10's adsorption energies of water and ammonia, with no vibrations, against 6 from thermal desorption off single faces of TiO2 and MgO: 24% off on average (our mark is 25%), and 5 are too large in size; the changes between them are 40% off (mark 50%), and 6 of 6 go the right way. This met our marks.", "r²SCAN+rVV10's surface energies with water, against 7 measured on powders: 62% off on average (our mark is 25%), and 0 are too large in size; the changes between them are 92% off (mark 50%), and 13 of 17 go the right way. This missed our marks.", "The crystals' ionisation energies in HSE06, one-shot or self-consistent, against 9 from photoemission on oxides and GaN: 7% off on average (our mark is 10%), and 3 are too large in size; the changes between them are 71% off (mark 50%), and 24 of 27 go the right way. This missed our marks.", "A search with twice the effort, from another seed, found a lower form, by over 0.02 J/m², in 3 of 34 films with an ending or moved ions that keep their phase. The largest gain was 0.09 J/m², or 8% of their mean surface energy.", "The records give the forms so found, but a film with no such start may have missed as much.", "With hydrogen on the faces, the levels depend on which of several nearly tied arrangements is lowest. In 33 of our first 94 watered films with several forms, those within 0.1 eV of each other differed by over 0.5 eV in the vacuum's step, and by up to 1.9 eV, or 30% of an ionisation energy.", "In PBEsol, Quantum ESPRESSO's energies for each area differ from VASP's by 1.1% on average, in 82 of our bare films.", "On average over the 319 of our bare ZrO2 films that had both, one-shot HSE06 differs from self-consistent HSE06 by 0.2% in the energy for each area, +0.05 eV (+0.6%) in the ionisation energy and +0.12 eV (+2.4%) in the gap."], "thickness_at_the_crystal's_density_nm": 1.46, "r²SCAN+rVV10_phase": "Of the 78 bonds that its middle has as cut, it has broken 0, and it has made 0 new. As vectors they lie 0.07 Å from the crystal's. The coordination there is 6.8. So it keeps its phase.", "energies": {"about": "The film's energy over that of its crystal and the gases, for the area of its two faces, so it's their mean. The cell takes up 2 NH3, as free molecules at 0 K.", "surface_energy_J_per_m2": {"r²SCAN+rVV10": 1.224, "r²SCAN": 1.056, "PBEsol": 0.96, "LDA": 1.029, "one-shot HSE06": 0.958, "spread_as_percent_of_the_main_value": 22}, "the_compound's_usual_phase": "monoclinic (P2₁/c)", "the_film's_energy_over_that_phase's_crystal_and_the_gases_meV_per_cation": {"r²SCAN+rVV10": 389.8, "r²SCAN": 356.0, "PBEsol": 330.8, "LDA": 338.5, "one-shot HSE06": 340.2}, "its_own_crystal's_part_of_that_meV_per_cation": {"r²SCAN+rVV10": 34.8, "r²SCAN": 50.0, "PBEsol": 52.3, "LDA": 40.1, "one-shot HSE06": 62.4}, "coverage": "2.69 × (NH3 taken up) per nm²", "energy_of_the_change_from_the_bare_film_eV": {"for": "each (NH3 taken up)", "r²SCAN+rVV10": -1.533, "r²SCAN": -1.388, "PBEsol": -1.313, "LDA": -1.608, "one-shot HSE06": -1.33, "methods_agree_on_the_sign": "yes"}}, "r²SCAN+rVV10_stress": {"about": "The film's stress beyond its crystal's, as the mean of its two faces. It's positive where a face would shrink, and x is along the cell's first axis.", "surface_stress_N_per_m": {"xx": -1.91, "yy": 0.65, "xy": -0.01}}, "r²SCAN+rVV10_polarisation": {"cations'_mean_shift_against_the_anions_along_x_y_and_the_normal_A": {"in_the_crystal": [-0.289, 0.0, 0.0], "in_the_film's_middle": [-0.278, 0.0, 0.0]}, "about_that_shift": "The film's is the crystal's, plus the mean change in each middle cation's offset from the centre of the 8 anions that are its nearest in the unstrained crystal.", "that_shift_in_the_middle_along_the_crystal's_as_percent_of_it": 96}, "levels_eV": {"the_top's_vacuum_over_the_bottom's": {"r²SCAN+rVV10": 0.0, "r²SCAN": 0.0, "PBEsol": 0.0, "LDA": 0.0}, "about_the_edges": "Against the vacuum beside each face. The film's own edges are its last filled and first empty levels, wherever in the film they lie. The crystal's edges are those of the bulk, placed by the mean potential at the middle layers' cations, so they leave out surface states and confinement.", "the_film's_own_edges": {"r²SCAN+rVV10": {"top": {"ionisation_energy": 5.91, "electron_affinity": 1.69}, "bottom": {"ionisation_energy": 5.91, "electron_affinity": 1.7}, "gap": 4.21}, "one-shot HSE06": {"top": {"ionisation_energy": 6.59, "electron_affinity": 1.23}, "bottom": {"ionisation_energy": 6.6, "electron_affinity": 1.24}, "gap": 5.36}}, "the_crystal's_edges": {"r²SCAN+rVV10": {"top": {"ionisation_energy": 6.11, "electron_affinity": 1.73}, "bottom": {"ionisation_energy": 6.12, "electron_affinity": 1.74}, "gap": 4.38}, "one-shot HSE06": {"top": {"ionisation_energy": 6.86, "electron_affinity": 1.25}, "bottom": {"ionisation_energy": 6.86, "electron_affinity": 1.26}, "gap": 5.61}}, "change_in_the_crystal's_ionisation_energy_from_the_bare_film_as_the_faces'_mean": {"r²SCAN+rVV10": 0.01, "one-shot HSE06": 0.01, "methods_agree_on_the_sign": "too close to tell"}}, "r²SCAN+rVV10_structure": {"about": "Coordinations are Hoppe's effective ones, with their weighted bond lengths. An anion's charge is Bader's, with its hydrogens'. A face's anions are those down to 1.2 Å under its outer layer of cations.", "space_group_within_0.05_A": "P2_1", "its_cut_leaves_two_like_faces": true, "the_crystal": {"coordination": 6.8, "bond_A": 2.148, "bader_charge_e": 2.68, "anions": ["4 O on 3 cations at 2.12 Å, -1.33 e", "4 O on 4 cations at 2.19 Å, -1.35 e"]}, "layers_of_cations_from_the_top": {"coordination": [5.9, 6.3, 6.8, 6.7, 6.7, 6.8, 6.3, 5.9], "bond_A": [2.102, 2.142, 2.144, 2.147, 2.147, 2.143, 2.143, 2.102], "bader_charge_e": [2.64, 2.66, 2.68, 2.68, 2.68, 2.68, 2.66, 2.64]}, "spacings_between_them_A": [1.48, 2.118, 1.569, 2.074, 1.569, 2.118, 1.479], "their_changes_from_the_crystal's_percent": [-7.5, 3.3, -2.0, 1.1, -2.0, 3.3, -7.6], "each_face's_anions_and_any_foreign_ones_inside": {"top": ["1 NH2 on 2 cations at 2.34 Å, -0.63 e", "4 O on 3 cations at 2.12 Å, -1.31 e", "1 OH on 1 cation at 1.96 Å, -0.67 e"], "bottom": ["1 NH2 on 2 cations at 2.34 Å, -0.63 e", "4 O on 3 cations at 2.12 Å, -1.31 e", "1 OH on 1 cation at 1.96 Å, -0.67 e"]}, "cell_A": [[5.085, 0.0, 0.0], [0.0, 7.31, 0.0], [0.0, 0.0, 32.3]], "fractional_positions": {"H": "0.7348 0.8313 0.7826; 0.1063 0.0372 0.7309; 0.2151 0.2472 0.7265; 0.7149 0.9943 0.2735; 0.6062 0.2043 0.2691; 0.2329 0.4097 0.2174", "O": "0.7952 0.8074 0.7552; 0.5083 0.5050 0.7032; 0.9928 0.5062 0.6944; 0.6064 0.0124 0.6821; 0.1047 0.8098 0.6659; 0.5918 0.6945 0.6360; 0.9999 0.2678 0.6356; 0.4981 0.3007 0.6356; 0.5030 0.0038 0.5914; 0.1034 0.6039 0.5911; 0.0037 0.9810 0.5866; 0.6114 0.4854 0.5635; 0.1128 0.2787 0.5493; 0.5007 0.7795 0.5261; 0.6121 0.1561 0.5227; 0.0007 0.7586 0.5217; 0.5006 0.4824 0.4783; 0.1121 0.0850 0.4773; 0.0007 0.4616 0.4739; 0.6130 0.9624 0.4506; 0.1109 0.7557 0.4364; 0.5037 0.2602 0.4133; 0.6030 0.6373 0.4089; 0.0029 0.2373 0.4086; 0.9981 0.9406 0.3644; 0.5000 0.9736 0.3644; 0.0908 0.5463 0.3640; 0.6043 0.4316 0.3340; 0.1058 0.2289 0.3178; 0.4924 0.7352 0.3056; 0.0079 0.7366 0.2969; 0.2935 0.4345 0.2448", "N": "0.1074 0.1487 0.7120; 0.6072 0.0929 0.2880", "Zr": "0.7521 0.7403 0.6967; 0.7479 0.2854 0.6875; 0.2554 0.5317 0.6479; 0.2633 0.0415 0.6446; 0.7522 0.2359 0.5821; 0.7498 0.7543 0.5793; 0.2500 0.0081 0.5340; 0.2499 0.5260 0.5302; 0.7498 0.7148 0.4698; 0.7498 0.2331 0.4660; 0.2498 0.4870 0.4207; 0.2522 0.0050 0.4179; 0.7631 0.2002 0.3554; 0.7549 0.7099 0.3520; 0.2477 0.9562 0.3125; 0.2514 0.5012 0.3033"}}, "run_times": ["a crystal's r²SCAN+rVV10 relaxation in VASP, with steps from PET-MAD, 2 runs (12 atoms): 274 to 1,361 s each on 16 vCPUs (AMD EPYC).", "a search of the faces with the learned potential PET-MAD, 5 runs (48 to 56 atoms): 100 to 412 s each on 16 vCPUs (AMD EPYC, Intel Xeon).", "a film's r²SCAN+rVV10 relaxation in VASP, with steps from PET-MAD, 4 runs (48 to 56 atoms): 347 to 914 s each on 16 vCPUs (AMD EPYC, Intel Xeon).", "relaxations with the learned potential PET-MAD, 5 runs (48 to 56 atoms): 34 to 105 s each on 8 vCPUs (AMD EPYC, Intel Xeon).", "a film's single points in VASP, in r²SCAN+rVV10, r²SCAN, PBEsol and the LDA, with Bader's charges by critic2, 2 runs (48 to 56 atoms): 791 to 849 s each on 16 vCPUs (AMD EPYC).", "a film's one-shot HSE06 single point in VASP, after one in r²SCAN+rVV10, 2 runs (48 to 56 atoms): 756 to 1,027 s each on 16 vCPUs (AMD EPYC).", "a crystal's single points in VASP, in r²SCAN+rVV10, r²SCAN, PBEsol and the LDA, with Bader's charges by critic2 (12 atoms): 159 s on 8 vCPUs (AMD EPYC).", "a crystal's one-shot HSE06 single point in VASP, after one in r²SCAN+rVV10, 3 runs (12 atoms): 171 to 278 s each on 8 vCPUs (AMD EPYC).", "a crystal's single points in VASP, in r²SCAN+rVV10, r²SCAN, PBEsol and the LDA, with Bader's charges by critic2, 2 runs (12 atoms): 179 to 240 s each on 16 vCPUs (AMD EPYC).", "a film's HSE06 single point in VASP, after one in r²SCAN+rVV10 (48 atoms): 3,651 s on 32 vCPUs (AMD EPYC).", "a crystal's HSE06 single point in VASP, after one in r²SCAN+rVV10 (12 atoms): 888 s on 32 vCPUs (AMD EPYC).", "a molecule's r²SCAN+rVV10 relaxation in VASP, and its single points in the other functionals (4 atoms): 344 s on 16 vCPUs (Intel Xeon)."]}